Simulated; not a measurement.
{"compound": "Ga(C17H32N3)(Me)2", "formula": "C19H38GaN3", "g_per_mol": 378.3, "ligands_with_charges_guessed_from_their_bond_lengths": {"C17H32N3": "CCN(CC)C(=NC1CCCCC1)[N-]C1CCCCC1, bound by 2 N in the start", "Me": "[CH3-], bound by 1 C in the start"}, "crystal": "This packing is hypothetical. The start is the measured structure of Al(C17H32N3)(Me)2 (at 200 K, Han et al., 2016, doi:10.1039/C6RA18367K; COD 7226851), with its Al replaced by Ga. A real crystal of the compound, if there is one, may pack or join in another way, which would probably make it less volatile. As it's used here, it's in C2/c and is made of molecules, with 2 C19H38GaN3 in a primitive cell.", "method": "Plane-wave PAW DFT in VASP 6.6.1, at 520 eV, without spin–orbit coupling. rev-vdW-DF2 relaxed the crystal, with its cell and in its starting symmetry unless a mode at Γ proved clearly unstable, and the free molecule. r²SCAN-D4, r²SCAN+rVV10 and, in all but the dearest crystals, PBE0-D4 are single points on those structures. The compound is taken to stay this crystal and to evaporate whole: melting, other crystal forms, the loss of a ligand and decomposition weren't calculated, so a value doesn't show that it can be sublimed. Each molecule is in a cube that keeps it over 9 Å from its images, with a dipole correction. The crystal's k-mesh is 2×2×2 for its energies, in a primitive cell of 10.0×10.0×12.1 Å, and repeats over at least 10.5 Å for its relaxation. PBE0's exact exchange is cut off at 7 Å in both phases. No larger or smaller molecule was tried in the vapour. Its vibrations weren't calculated, so it has no vapour pressure, and the crystal's stability is untested.", "known_errors": ["In a check against measurements, rev-vdW-DF2 met our marks for enthalpies and temperatures, but missed our mark for changes between like compounds. They're mostly halides, carbonyls, cyclopentadienyls and β-diketonates, with no amide or alkoxide. Some vibrations, single points and gases' shapes were redone after its first scores.", "On 69 measured crystals the enthalpy's mean error was 13% in rev-vdW-DF2, 13% in r²SCAN-D4, 19% in r²SCAN+rVV10 and 11% in PBE0-D4, with biases of +8%, +3%, +17% and +3%. Part of that is the measurements', as two of one compound differ by 13% on average, in the 39 that have several. In rev-vdW-DF2 the change between 92 like pairs was off by 14 kJ/mol (81% of its mean size), with the right sign in 40 of the 53 changes of 10 kJ/mol or more.", "On 29, the kelvins at which a measured pressure is reached were off by 8%, 12%, 8% and 12%, in that order of methods, and the pressures by a mean 1.0, 1.6, 1.0 and 1.7 powers of ten. For the 16 metal-organics, hypothetical packings included, log10 of the calculated pressure over the measured one averaged +1.2, +1.9, +0.1 and +2.4, and 9 M(acac)3's entropies of sublimation were 12 to 20% too high, which r²SCAN+rVV10's high enthalpies offset.", "Hypothetical packings were off by 24% in 25 enthalpies and 15% in 6 temperatures, in rev-vdW-DF2. The worst temperature, ZrBr4's, was off by -44%.", "A second DFT program, our DFT code, repeated 44 early crystals' static energies on the same structures. It differed by a mean 1.5% in r²SCAN+rVV10, but was always lower in rev-vdW-DF2: by 4 to 7% for compounds with carbon, and by up to 18% for halides.", "In small crystals, 680 eV (six tested) or finer grids (five) moved the static energies by 0.6% at most. Another 3 Å on the least vacuum and the mesh's least repeat (eleven) moved them by up to 0.3%, or 2% in SbI3. A larger cell for the vibrations moved six crystals' entropies by up to 1.6%, and their lowest optical modes by up to 7%, but in 39 whose first cell had forces of over 0.04 eV/Å it moved the entropy by up to 6%, and in 17 of those a low mode by 10 to 58%. ", "For a random 30 early molecules of over 35 atoms, a longer search of the gas's shapes, from another seed, gained at most 0.6 kJ/mol (0.3% of the static energy). "], "spin": {"net_unpaired_electrons": "0", "about": "No other spin of the crystal's own molecule was calculated."}, "sublimation": [{"change": "Ga(C17H32N3)(Me)2, crystal → Ga(C17H32N3)(Me)2, gas", "static_energy_kJ_per_mol": {"rev-vdW-DF2": 137.9, "r²SCAN-D4": 123.6, "r²SCAN+rVV10": 141.1, "PBE0-D4": 118.4, "range": "22.7 kJ/mol, 17% of their mean size"}, "enthalpy_at_298_K_kJ_per_mol_guessed_as_2RT_less": {"rev-vdW-DF2": 132.9, "r²SCAN-D4": 118.6, "r²SCAN+rVV10": 136.1, "PBE0-D4": 113.5, "range": "22.6 kJ/mol, 18% of their mean size"}}], "parts_of_the_first_static_energy_kJ_per_mol": {"parting_the_rigid_molecules_in_rev-vdW-DF2": 142.0, "their_relaxing_in_the_gas_in_rev-vdW-DF2": -4.1, "the_D4_term_of_r²SCAN-D4": 84.1, "the_D4_term_of_PBE0-D4": 132.7}, "in_rev-vdW-DF2": {"mean_bonds_Å": {"relaxed_crystal": {"Ga–N": 2.022, "Ga–C": 1.98}, "gas": {"Ga–N": 2.037, "Ga–C": 1.978}}, "crystal": {"density_g_per_cm3": 1.227, "short_contacts_between_molecules_Å": {"H···H": 2.16, "C···C": 3.49, "C···H": 2.92}, "space_group": "C2/c", "hall_symbol": "-C 2yc", "cell_Å_and_degrees": [17.155, 10.417, 12.066, 90.0, 108.31, 90.0], "fractional_sites": "Ga 0.5000 0.6549 0.2500; N 0.5000 0.2879 0.2500; N 0.9576 0.9929 0.1585; C 0.5625 0.1204 0.1574; C 0.4928 0.2169 0.1426; C 0.7027 0.0437 0.9736; C 0.7251 0.9341 0.0625; C 0.7634 0.0493 0.9041; C 0.8128 0.9511 0.1450; C 0.8518 0.0649 0.9847; C 0.8762 0.9610 0.0793; C 0.5791 0.7470 0.1894; C 0.5000 0.4199 0.2500; H 0.6229 0.1682 0.1883; H 0.5566 0.0751 0.0726; H 0.5615 0.0431 0.2192; H 0.4948 0.2881 0.0763; H 0.4328 0.1673 0.1099; H 0.6392 0.0325 0.9142; H 0.7043 0.1357 0.0204; H 0.7200 0.8416 0.0154; H 0.6817 0.9286 0.1130; H 0.7479 0.1285 0.8401; H 0.7581 0.9596 0.8528; H 0.8162 0.0402 0.1961; H 0.8300 0.8714 0.2084; H 0.8958 0.0636 0.9347; H 0.3581 0.6596 0.0287; H 0.3768 0.3680 0.0349; H 0.6248 0.7996 0.2593; H 0.5466 0.8179 0.1231; H 0.6117 0.6802 0.1488"}, "gas": {"Ga(C17H32N3)(Me)2": {"search": "The learned potential OrbMol-v2 relaxed 32 shaken starts, with any groups turned, and no other isomer tried. DFT relaxed the shape that it has in the crystal's start, and the potential's lowest. They ended within 0.3 kJ/mol.", "ligand_atoms_at_bonding_distance": "Ga has 2 C and 2 N", "dipole_D": 3.79, "structure_Å": "Ga 1.499 -0.748 0.798; N -1.605 0.801 -0.855; N 0.733 0.212 -0.827; N -0.490 -0.334 0.957; C -3.200 0.041 -2.607; C -2.815 2.960 -0.597; C -1.834 0.652 -2.291; C -2.576 1.548 -0.059; C 3.320 3.228 -2.494; C -2.823 -3.476 2.759; C 2.000 3.682 -1.862; C 3.149 1.898 -3.235; C -3.082 -3.142 1.286; C -2.524 -2.210 3.567; C 1.433 2.598 -0.941; C 2.561 0.819 -2.321; C -1.908 -2.361 0.688; C -1.366 -1.415 2.957; C 1.238 1.270 -1.694; C -1.627 -1.076 1.487; C 1.879 -2.657 0.451; C 2.616 0.415 1.943; C -0.487 0.243 -0.259; H -3.318 -0.936 -2.115; H -3.298 -0.105 -3.694; H -4.030 0.689 -2.285; H -3.505 3.499 0.070; H -3.265 2.951 -1.601; H -1.872 3.526 -0.650; H -1.042 -0.009 -2.670; H -1.730 1.621 -2.817; H -2.168 1.611 0.960; H -3.541 1.008 0.009; H 3.706 4.002 -3.179; H 4.077 3.104 -1.696; H -1.957 -4.162 2.825; H -3.685 -4.012 3.190; H 1.269 3.901 -2.665; H 2.143 4.622 -1.303; H 4.114 1.560 -3.648; H 2.474 2.050 -4.099; H -4.005 -2.536 1.207; H -3.261 -4.064 0.707; H -2.297 -2.467 4.615; H -3.429 -1.573 3.590; H 2.128 2.422 -0.099; H 0.472 2.916 -0.501; H 2.401 -0.124 -2.871; H 3.273 0.594 -1.503; H -0.997 -2.986 0.702; H -2.103 -2.103 -0.368; H -1.183 -0.484 3.519; H -0.434 -2.011 3.016; H 0.531 1.465 -2.526; H -2.548 -0.459 1.452; H 1.699 -3.269 1.349; H 2.933 -2.793 0.164; H 1.247 -3.040 -0.364; H 2.826 -0.080 2.904; H 2.106 1.367 2.150; H 3.584 0.633 1.465"}}}, "run_times": ["r²SCAN single point on a molecule, to choose its spin, in VASP (61 atoms): 89 s on 16 vCPUs (AMD EPYC).", "rev-vdW-DF2 relaxation of a crystal and its cell in VASP (122 atoms): 792 s on 16 vCPUs (AMD EPYC).", "single points on a crystal, up to r²SCAN+rVV10, in VASP (122 atoms): 644 s on 16 vCPUs (AMD EPYC).", "single points on a crystal, up to PBE0, in VASP (122 atoms): 5,390 s on 16 vCPUs (AMD EPYC).", "rev-vdW-DF2 single point on a molecule in its crystal's shape, in VASP (61 atoms): 149 s on 16 vCPUs (AMD EPYC).", "a search of a molecule's shapes, with the learned potential OrbMol-v2 (61 atoms): 180 s on 8 vCPUs (AMD EPYC).", "rev-vdW-DF2 relaxation of a molecule in VASP, 2 runs (61 atoms): 759 to 1,910 s each on 16 vCPUs (AMD EPYC, Intel Xeon).", "single points on a molecule, up to r²SCAN+rVV10, in VASP (61 atoms): 601 s on 16 vCPUs (AMD EPYC).", "single points on a molecule, up to PBE0, in VASP (61 atoms): 1,332 s on 16 vCPUs (Intel Xeon)."]}